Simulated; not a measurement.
{"formula": "MoRhPt3", "space_group": "Cm", "property": "electric field gradients and quadrupole couplings", "method": {"name": "r²SCAN", "program": "dft", "known_error": "These runs use's own PAW data, which differ from the ground state's."}, "notes": ["The gradients are for atoms at rest. Vzz is the tensor's principal value of largest size. A coupling is the size of eQVzz/h, for the isotope's tabulated quadrupole moment Q (Stone, IAEA, INDC(NDS)-0833, 2021). A site's number counts its element's sites in the structure's order.", "Spin–orbit coupling is left out, which can move the gradients at and beside Pt. In our tests it moved some heavy elements' by next to nothing, and Bi's in Bi₂Se₃ by over half."], "caution": "Some of these results are doubtful; see the notes after them.", "structure": {"cell": {"a": 14.178, "b": 3.881, "c": 5.532, "beta": 100.43}, "sites": [["Mo", "2a", 0, 0, 0], ["Mo", "2a", 0.2186, 0, 0.5999], ["Rh", "2a", 0.4092, 0, 0.7205], ["Rh", "2a", 0.7992, 0, 0.4124], ["Pt", "2a", 0.0096, 0, 0.5152], ["Pt", "2a", 0.2025, 0, 0.1028], ["Pt", "2a", 0.4131, 0, 0.213], ["Pt", "2a", 0.6063, 0, 0.8066], ["Pt", "2a", 0.6082, 0, 0.3088], ["Pt", "2a", 0.8069, 0, 0.9028]], "relaxed_in": "r²SCAN", "starting_structure": "a calculated one from the Alexandria database"}, "values": {"sites": {"Mo1": {"Vzz_1e21_V_per_m2": 1.09, "asymmetry": 0.43, "isotope": "95Mo", "quadrupole_coupling_size_MHz": 0.582, "highest_NQR_line_MHz": 0.169}, "Mo2": {"Vzz_1e21_V_per_m2": 1.2, "asymmetry": 0.04, "isotope": "95Mo", "quadrupole_coupling_size_MHz": 0.637, "highest_NQR_line_MHz": 0.191}, "Rh1": {"Vzz_1e21_V_per_m2": -1.89, "asymmetry": 0.63}, "Rh2": {"Vzz_1e21_V_per_m2": 3.76, "asymmetry": 0.45}, "Pt1": {"Vzz_1e21_V_per_m2": 5.1, "asymmetry": 0.25, "Vzz_axis": "at 15° to its shortest bond (to Mo)"}, "Pt2": {"Vzz_1e21_V_per_m2": 4.12, "asymmetry": 0.99}, "Pt3": {"Vzz_1e21_V_per_m2": -4.83, "asymmetry": 0.72, "Vzz_axis": "at 89° to its shortest bond (to Mo)"}, "Pt4": {"Vzz_1e21_V_per_m2": -8.39, "asymmetry": 0.16, "Vzz_axis": "at 45° to its shortest bond (to Pt)"}, "Pt5": {"Vzz_1e21_V_per_m2": -7.0, "asymmetry": 0.44, "Vzz_axis": "at 46° to its shortest bond (to Rh)"}, "Pt6": {"Vzz_1e21_V_per_m2": -3.88, "asymmetry": 0.19, "Vzz_axis": "at 41° to its shortest bond (to Rh)"}}}, "ground_state": {"method": "r²SCAN", "program": "dft", "energy_above_hull_meV_per_atom": 38, "magnetic_order": "none"}, "notes_on_the_results": {"notes": ["By Löwdin's projections in the DFT code, Pt1's d orbitals hold 8.90 electrons, and dxy + dx²−y² − (dxz + dyz)/2 − dz² is +0.08, with z along the axis of Vzz; Pt4's d orbitals hold 8.92 electrons, and dxy + dx²−y² − (dxz + dyz)/2 − dz² is −0.04, with z along the axis of Vzz; Pt5's d orbitals hold 8.90 electrons, and dxy + dx²−y² − (dxz + dyz)/2 − dz² is −0.02, with z along the axis of Vzz. These counts move charge from anions to cations, so they compare only between sites with like neighbours, and to about 0.03 electron. A positive imbalance makes Vzz more positive, but uneven p orbitals, which aren't counted, often outweigh it.", "The gradient at Pt1, Pt2, Pt3, Pt4, Pt5 and Pt6 is what is left of large parts that cancel.", "At Mo1, Mo2, Rh1 and Rh2, a coarser mesh of k-points may change the gradient by up to a quarter, or by 0.04 × 10²¹ V/m² where it is small.", "We haven't compared a gradient at Pt1, Pt2, Pt3, Pt4, Pt5 and Pt6 with measurement, so the known error doesn't cover it.", "Where the asymmetry is near 1, Vzz's sign and axis say little."]}, "run_times": {"this_property": ["r²SCAN single point with electric field gradients (10 atoms, 2,880 k-points): 3.0 min on 16 vCPUs (Intel Xeon).", "r²SCAN single point with electric field gradients on a coarser k-mesh as a check (10 atoms, 1,440 k-points): 1.8 min on 16 vCPUs (Intel Xeon).", "r²SCAN single point (10 atoms, 648 k-points): 31 s on 16 vCPUs (AMD EPYC).", "Together these used 84 vCPU-minutes."]}}